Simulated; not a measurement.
{"formula": "CaTe2O5", "space_group": "P2_1/c", "property": "Seebeck coefficient against doping and temperature", "of": {"carriers": "holes"}, "method": {"name": "Boltzmann equation at a constant relaxation time, on HSE06's bands with spin–orbit coupling, as our own script fitted them to its levels and r²SCAN's", "program": "The DFT code and BoltzTraP2 26.3.1", "known_error": "In our only tests with gaps over 1 eV in r²SCAN, on three oxides and TiCoSb, whose gaps reach 2.2 eV, it fell short of all 14 measured coefficients, typically by a third. Our checks add no k-points between the lines that a note describes, so a value can occasionally be off by several times what they show, above all where many bands cross near an edge, as in a supercell."}, "notes": ["Each mass is that of one parabolic band with as many holes and the same conductivity or Seebeck coefficient.", "The values without an axis are for grains of all orientations side by side. In so low a symmetry the axes are the conductivity's principal ones, which are found anew at each doping and temperature.", "While one sign of carrier conducts, the coefficient depends on how the relaxation time changes with energy, and not on its length. The second set of values has scattering in proportion to the density of states, which in doped crystals missed measurements by more, nearly always falling short, and sometimes had the wrong sign.", "Doping only moves the Fermi level in the static crystal's bands, which is crude at 10²¹ per cm³. Phonon drag and polarons are left out, and whether the crystal can be so doped or so heated isn't calculated.", "The remaining notes are on the crystal's structure and ground state.", "The gap in r²SCAN is typically 20 to 30% too narrow, by our tests."], "caution": "Some of these results are doubtful; see the notes after them.", "values": {"net_doping_per_cm3": [1e+18, 1e+19, 1e+20, 1e+21], "seebeck_coefficient_microvolt_per_K": {"300 K": [682, 484, 288, 104], "600 K": [756, 558, 360, 167], "900 K": [798, 600, 402, 206]}, "seebeck_coefficient_with_scattering_by_density_of_states_microvolt_per_K": {"300 K": [629, 431, 235, 57], "600 K": [719, 520, 323, 135], "900 K": [775, 576, 378, 188]}, "seebeck_coefficient_by_axis_microvolt_per_K": {"best conducting": {"300 K": [667, 469, 271, 92], "600 K": [770, 572, 373, 177], "900 K": [804, 605, 407, 209]}, "second": {"300 K": [703, 505, 308, 110], "600 K": [737, 538, 340, 146], "900 K": [791, 593, 395, 203]}, "third": {"300 K": [682, 484, 287, 110], "600 K": [764, 565, 368, 176], "900 K": [799, 601, 402, 205]}}, "conductivity_over_relaxation_time_1e18_per_ohm_m_s": {"300 K": [0.0062, 0.062, 0.6, 4.4], "600 K": [0.0035, 0.035, 0.35, 2.9], "900 K": [0.0025, 0.025, 0.25, 2.2]}, "conductivity_over_relaxation_time_by_axis_1e18_per_ohm_m_s": {"best conducting": {"300 K": [0.0076, 0.075, 0.72, 4.9], "600 K": [0.0038, 0.038, 0.37, 3.3], "900 K": [0.0028, 0.028, 0.28, 2.5]}, "second": {"300 K": [0.0057, 0.057, 0.56, 4.7], "600 K": [0.0037, 0.037, 0.36, 2.8], "900 K": [0.0024, 0.024, 0.24, 2.1]}, "third": {"300 K": [0.0053, 0.053, 0.51, 3.7], "600 K": [0.0031, 0.031, 0.31, 2.6], "900 K": [0.0023, 0.022, 0.22, 2.0]}}, "fermi_level_below_the_valence_band_top_eV": {"300 K": [-0.15, -0.09, -0.03, 0.05], "600 K": [-0.36, -0.24, -0.12, 0.01], "900 K": [-0.59, -0.41, -0.23, -0.04]}, "conductivity_mass_in_electron_masses": {"300 K": [4.5, 4.6, 4.7, 6.4], "600 K": [8.0, 8.0, 8.1, 9.6], "900 K": [11, 11, 11, 13]}, "seebeck_mass_in_electron_masses": {"300 K": [4.3, 4.3, 4.3, 3.8], "600 K": [3.8, 3.8, 3.8, 3.6], "900 K": [3.5, 3.5, 3.5, 3.4]}, "highest_power_factor_over_relaxation_time_1e10_W_per_m_K2_s": {"300 K": 6.5, "600 K": 8.3, "900 K": 9.3}, "doping_at_that_power_factor_per_cm3": {"300 K": 4e+20, "600 K": 7e+20, "900 K": 1e+21}, "seebeck_coefficient_at_that_power_factor_microvolt_per_K": {"300 K": 183, "600 K": 192, "900 K": 206}, "gap_of_these_bands_eV": 4.7}, "structure": {"cell": {"a": 9.469, "b": 5.735, "c": 11.093, "beta": 114.76}, "sites": [["Ca", "4e", 0.0221, 0.2012, 0.1396], ["Te", "4e", 0.2612, 0.6809, 0.2215], ["Te", "4e", 0.3492, 0.143, 0.4901], ["O", "4e", 0.1171, 0.6428, 0.5866], ["O", "4e", 0.1391, 0.511, 0.2855], ["O", "4e", 0.2043, 0.522, 0.8453], ["O", "4e", 0.2253, 0.0883, 0.5977], ["O", "4e", 0.4779, 0.6066, 0.0909]], "relaxed_in": "r²SCAN", "starting_structure": "a measured one from the Crystallography Open Database"}, "ground_state": {"method": "r²SCAN", "program": "dft", "energy_above_hull_meV_per_atom": 0, "magnetic_order": "none"}, "notes_on_the_results": {"notes": ["The bands are r²SCAN's, corrected by a fit to HSE06's own levels at 34 k-points. Near the edges the fit misses a point that is left out of it by about 5 meV, on average.", "The bands have a gap of 4.70 eV.", "Within 0.3 eV of their top, the valence bands have maxima at a point near k = (0.5, 0.28, 0) (2 valleys), at the zone-boundary point k = (0.5, 0, −0.5) (one valley, 0.09 eV lower), at the zone-boundary point k = (0, 0.5, 0) (one valley, shared by 2 bands, 0.21 eV lower) and at the zone-boundary point k = (0, 0, 0.5) (one valley, 0.22 eV lower). Here k is in the reciprocal axes of the conventional cell. Valleys with a barrier of under 15 meV between them count as one. Where two bands cross, the interpolation can make the crossing look like a valley.", "The sums count the calculated bands' states within 1.2 eV of the band edges, with BoltzTraP2's limit on the Fermi function's argument (fd._FD_XMAX) set to 60. For the second set, our script finds the mean squared velocity at each energy in bins of 0.005 meV, on up to eight randomly shifted k-meshes.", "BoltzTraP2 interpolated the bands from 565 k-points that symmetry leaves distinct, and misses further points near the edges by about 1 meV. The crystal's lattice planes lie up to 10.1 Å apart, so each k-point near a band edge was put on a line of 16 across the zone, at right angles to those planes. As a check, the sums were repeated with lines of half as many, and with a Fourier series that is smoother from one line to the next, each time with other random shifts. That changes the given tables of Seebeck coefficients and conductivities by 4% or less, with a coefficient's size taken as at least 86 μV/K and at most 500.", "The highest power factor is sought among the dopings of 10¹⁷ to 10²¹ per cm³ that give the coefficient the carriers' own sign, and leave the Fermi level within 0.5 eV of the gap. At 900 K it is still rising at one of those limits."]}, "run_times": {"this_property": ["r²SCAN+SOC single point with band energies, 5 runs (32 atoms, 16 k-points): from 27 s (bands at 4 k-points) to 88 s (bands at 46 k-points) on 16 vCPUs (AMD EPYC), summing to 4.8 min.", "Gaussian-process model of a hybrid's correction to the bands, 3 runs: 1 to 2 s each on 4 vCPUs (AMD EPYC), summing to 5 s.", "HSE06+SOC single point with band energies, 5 runs (32 atoms, 9 k-points, bands at 6 k-points, light settings): 80 to 96 s each on 32 vCPUs (AMD EPYC), summing to 7.2 min.", "r²SCAN+SOC single point with band energies, 10 runs (32 atoms, 16 k-points): from 72 s (bands at 48 k-points) to 4.6 min (bands at 49 k-points) on 16 vCPUs (Intel Xeon), summing to 29 min.", "BoltzTraP2, band interpolation and Boltzmann transport, 3 runs (32 atoms, 24 bands): from 27 s to 30 s (both of those: 565 irreducible k-points) on 4 vCPUs (AMD EPYC), summing to 86 s.", "BoltzTraP2, band interpolation and search for valleys (32 atoms, 24 bands, 84 irreducible k-points): 4 s on 4 vCPUs (AMD EPYC).", "Together these used 13 vCPU-hours."]}}